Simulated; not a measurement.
{"formula": "KLaI4", "space_group": "P2/m", "property": "relaxed structure and formation energy", "method": {"name": "r²SCAN+rVV10", "program": "our DFT code", "known_error": "On layered crystals in our tests, it missed measured formation enthalpies by 0.08 eV per atom and volumes by 1.9% on average. Its competing phases and elements may have used any of our builds. Put on one zero, their energies agreed within 0.13 meV per atom in nine of ten, but about one magnetic run in fifty ended in another state."}, "notes": ["A learned potential took the relaxation's first steps, and DFT finished it. No distortion of lower symmetry was looked for, except any that an order of spins or orbitals brings, so the crystal may be unstable against one.", "The values with spin–orbit coupling rest on a further run, with no atom moved. All the others leave it out. In our tests on six compounds, our DFT code and VASP differed by 0.01 eV per atom on average in the coupling's effect on the formation energy.", "The hull is built from a list of measured and predicted phases of these elements, in the same method. Most of those were relaxed by a learned potential and then loosely by DFT, which in a few left the potential's cell as it was.", "A label such as I1 counts that element's sites, in the structure's order.", "The formation energy is relative to bcc K, double hcp La and solid I₂.", "Our list of phases has no other structure of this formula, so none was compared.", "The gap of a halide in r²SCAN+rVV10 is typically 25 to 35% too narrow, by our tests.", "With spin–orbit coupling a gap in r²SCAN+rVV10 is usually too narrow, so it needn't be nearer the real one than the gap without."], "structure": {"cell": {"a": 7.386, "b": 4.763, "c": 8.603, "beta": 110.81}, "sites": [["K", "1a", 0, 0, 0], ["La", "1f", 0, 0.5, 0.5], ["I", "2m", 0.2608, 0, 0.7235], ["I", "2n", 0.2533, 0.5, 0.2782]], "relaxed_in": "r²SCAN+rVV10", "before_relaxation": {"source": "a calculated one from the Alexandria database", "space_group": "P2/m", "cell": {"a": 8.059, "b": 4.829, "c": 8.901, "beta": 111.4}, "sites": [["K", "1a", 0, 0, 0], ["La", "1f", 0, 0.5, 0.5], ["I", "2m", 0.2392, 0, 0.716], ["I", "2n", 0.2305, 0.5, 0.2843]]}}, "values": {"formation_energy_eV_per_atom": -1.676, "energy_above_hull_meV_per_atom": 85, "cohesive_energy_eV_per_atom": 3.5, "band_gap_eV": 2.9, "gap_is_direct": true, "least_direct_gap_eV": 2.9, "density_g_per_cm3": 4.02, "volume_Å3_per_atom": 47.15, "magnetic_order": "none", "formation_energy_with_spin_orbit_eV_per_atom": -1.661, "band_gap_with_spin_orbit_eV": 2.67, "least_direct_gap_with_spin_orbit_eV": 2.67, "dimensions_of_bonding": 2, "is_polar": false, "nearest_neighbours_Å": {"La–I": 3.11, "K–I": 3.42}, "neighbours": {"K": "6 I (4 at 3.42 and 2 at 3.55 Å) [KI₆ octahedron, angles 80 to 100°]", "La": "6 I (2 at 3.11 and 4 at 3.23 Å) [LaI₆ octahedron, angles 85 to 95°]", "I1": "2 La at 3.23 Å and 1 K at 3.55 Å", "I2": "1 La at 3.11 Å and 2 K at 3.42 Å"}, "lowest_mixture_of_other_formulas": [{"formula": "K2LaI5", "space_group": "Pnma", "share_of_atoms": 0.667, "formation_energy_eV_per_atom": -1.755, "structure_is_from": "the Materials Project"}, {"formula": "LaI3", "space_group": "Cmcm", "share_of_atoms": 0.333, "formation_energy_eV_per_atom": -1.773, "structure_is_from": "the Materials Project"}], "energy_above_that_mixture_meV_per_atom": 85}, "notes_on_the_results": {"notes": ["Through its 6 I, La shares edges with 2 La. That count leaves out K.", "The strongest bonds, judged by their lengths, form layers, and the shortest contact between those is I–I at 4.24 Å.", "No moments survive from a start with parallel spins.", "The band gap is direct, at Γ."]}, "run_times": {"relaxation_and_ground_state": ["The learned potential PET-MAD, first guess at the structure, which DFT may not use (6 atoms): 9 s on 4 vCPUs (AMD EPYC).", "Our DFT code, r²SCAN+rVV10 single point, 2 runs (6 atoms): 4 s (24 k-points) and 13 s (36 k-points, spin-polarised) on 4 vCPUs.", "Our DFT code, r²SCAN+rVV10 relaxation, 2 runs (6 atoms): 8 s (36 k-points, 7 steps) and 14 s (140 k-points, 2 steps) on 4 vCPUs (AMD EPYC 9R45).", "Our DFT code, r²SCAN+rVV10 single point with band energies (6 atoms, 36 k-points, bands at 96 k-points): 6 s on 16 vCPUs (Intel Xeon).", "Our DFT code, r²SCAN+rVV10 single point with band energies (6 atoms, 36 k-points, bands at 5 k-points): 4 s on 4 vCPUs (AMD EPYC).", "Our DFT code, r²SCAN+rVV10+SOC single point with band energies, 2 runs (6 atoms, 24 k-points): 10 s (bands at 12 k-points) and 13 s (with a search for the band edges over many further k-points) on 16 vCPUs (Intel Xeon).", "Together these used 11 vCPU-minutes."]}}